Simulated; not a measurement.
{"material": "amorphous SiO₂/largely crystalline HfO₂ with an oxide layer of 75% P and 25% Ta", "family": "dipole layers between amorphous silica and largely crystalline hafnia", "design": {"dopant": "Ta", "codopant": "P", "share": 75}, "added_cations_1e14_per_cm2": {"P": 5.44, "Ta": 1.81}, "method": "Learned potentials made this structure. NEP89 quenched the two films, and PET-MAD relaxed them, and then, with every mass set to 25 u, melted the middle of the stack at 5000 K, held it at 3200 K for 4.5 ps, cooled it to 1400 K in 9 ps and then to 100 K, and relaxed it. r²SCAN at 500 eV (PAW, Γ point, dipole correction) then relaxed it for up to 12 steps, towards 0.12 eV/Å. Atoms tagged 0 stayed where the potentials put them, and those tagged 2 moved as one body. The undoped stacks' and crystalline oxides' values were calculated beforehand in the DFT code, with the same PAW files. A threshold shift is the vacuum step of a blank, which is the same stack with a layer of HfO₂, less this stack's. In trials with P alone, no chain of bonds joined the silica to the hafnia in 3 of 16 cells. The shift of such a cell is that of two separate faces with the oxide between them, and not of a bonded gate stack.", "check_against_measurements": "This method missed its check: for six elements, differences between mean shifts were 0.32 V off, where 0.25 was allowed and predicting no change gives 0.44. That supports a large change's direction, and not its size. The other quantities are unchecked.", "limits": "There is no silicon channel, gate metal or fixed charge, and the layer was put at the interface by hand. The potentials have no explicit long-range electrostatics. PET-MAD's energies favour large dipoles more than r²SCAN's do, so it probably exaggerates differences between layers. The slab's free faces can set its gap. The melt's height is fixed by an assumed volume for each oxide, which the added thickness mostly repeats.", "note": "This is one small glass. Its step scatters from glass to glass by 0.6 to 1.2 V, depending on the layer, so only the mean of many is a prediction. A state's shares are as the DFT code divides it among the atoms, and another division would give other shares.", "zero_of_the_shifts": "The blank only adds HfO₂ to HfO₂, which should shift nothing, yet its vacuum step lies 0.26 ± 0.05 V from that of the stack with no layer, for an unknown cause. So the zero of these shifts is unsure by about that much, and those from the blank were mostly more negative than the measured ones.", "r2SCAN": {"vacuum_step_hafnia_less_silica_eV": -2.627, "slab_gap_eV": 2.941, "highest_filled_state_shares": {"O": 0.96, "Si": 0.04, "Hf": 0.0, "P": 0.0, "Ta": 0.0}, "lowest_empty_state_shares": {"O": 0.33, "Si": 0.0, "Hf": 0.13, "P": 0.02, "Ta": 0.51}, "threshold_shift_V": 1.245, "largest_force_left_eV_per_angstrom": 0.1, "dopants": {"P": {"effective_coordination_number": 3.89, "oxygen_bond_angstrom": 1.536, "share_of_its_oxygens_on_Si": 0.1, "share_of_its_oxygens_on_Hf": 0.43}, "Ta": {"effective_coordination_number": 5.12, "oxygen_bond_angstrom": 1.934, "share_of_its_oxygens_on_Si": 0.09, "share_of_its_oxygens_on_Hf": 0.45}}, "Si_O_Si_bridges": 47, "oxygens_on_one_Si": 3, "O_O_bonds": 0}, "structure_from_the_learned_potentials": {"cell_angstrom": [10.5, 10.5, 30.0], "elements": "O O O O O O O O Si O Si O O O Si O Si O O Si O Si O O Si Si Si O O O Si O O O Si O Si O O O Si O O O O O O O O Si Si Si Si O Si O O O O Si O O Si O Si O Si O O O Si Si Hf O O Hf Hf O O O O Hf O O O O O Hf O Hf O O O O Hf O O Hf O Hf O Hf O O O O O O Hf O O O O Hf Hf Hf O Hf O O Hf O O O Hf O Hf O O O Hf Hf O O Hf O Hf O O O Hf O Hf O O P O O O O O P Ta O P O P O Ta P O O O O O O O O O P O O", "tags": "0010101011011011001010000001111001010101011010001010001011110011101010112121222212122121111211212112121222112222121121221121221221221121111212111111111111111111111111111111", "positions_angstrom": [[5.346, 7.885, 5.433], [6.791, 5.822, 5.834], [6.709, 10.464, 10.398], [0.037, 2.566, 6.649], [7.096, 4.411, 14.919], [3.437, 4.273, 8.068], [7.529, 5.173, 10.061], [1.665, 0.792, 5.681], [3.449, 9.162, 11.013], [6.404, 2.304, 9.486], [1.586, 2.216, 6.443], [5.201, 4.455, 10.936], [0.224, 10.24, 10.988], [2.336, 8.826, 7.179], [7.393, 1.052, 9.399], [1.572, 3.309, 9.68], [7.77, 0.373, 6.282], [4.191, 5.452, 5.809], [7.041, 3.169, 11.754], [1.474, 7.513, 7.656], [4.981, 1.803, 12.023], [8.383, 5.905, 6.103], [7.542, 0.557, 7.877], [5.347, 9.317, 7.629], [9.937, 8.491, 5.893], [5.214, 8.133, 8.744], [2.143, 9.734, 5.818], [1.132, 5.095, 11.402], [4.882, 9.048, 11.841], [3.83, 8.453, 9.59], [9.773, 1.077, 11.253], [5.153, 6.782, 7.829], [8.458, 3.424, 7.968], [2.437, 2.732, 12.09], [2.932, 2.97, 8.883], [3.077, 0.234, 10.877], [5.375, 6.476, 6.232], [7.489, 8.86, 12.332], [8.534, 5.994, 7.728], [2.122, 8.529, 11.746], [9.028, 3.075, 6.47], [8.851, 0.643, 12.53], [9.982, 5.113, 9.516], [8.937, 9.77, 5.983], [10.361, 7.426, 11.029], [9.098, 7.178, 5.356], [3.725, 9.862, 5.377], [1.899, 6.135, 6.876], [8.902, 1.29, 9.924], [8.52, 4.809, 8.839], [6.38, 9.093, 11.157], [2.922, 4.879, 6.637], [5.168, 9.394, 6.001], [10.449, 7.977, 7.348], [8.673, 9.655, 13.149], [0.84, 8.941, 5.114], [6.357, 8.021, 9.904], [10.467, 2.504, 11.585], [10.116, 8.908, 13.092], [1.25, 3.461, 11.245], [6.382, 10.398, 5.568], [2.355, 1.893, 7.829], [0.492, 8.775, 11.694], [4.01, 2.45, 9.936], [5.503, 2.788, 10.793], [8.192, 1.866, 5.774], [3.416, 1.463, 11.884], [2.261, 3.598, 5.845], [1.485, 6.928, 9.192], [8.988, 4.465, 5.619], [0.505, 6.126, 10.261], [6.746, 4.693, 11.402], [3.982, 2.393, 24.461], [6.667, 3.887, 21.277], [2.693, 4.146, 24.831], [2.589, 9.348, 17.45], [1.316, 4.145, 23.361], [0.194, 9.395, 23.064], [7.974, 5.888, 22.87], [7.969, 9.39, 22.87], [4.105, 1.405, 18.099], [3.979, 9.393, 24.462], [5.802, 8.909, 15.579], [5.447, 5.894, 23.063], [5.133, 7.643, 24.882], [6.066, 5.403, 19.442], [2.72, 9.393, 22.878], [2.301, 5.984, 17.35], [9.218, 4.172, 20.434], [8.311, 2.426, 20.636], [4.309, 3.878, 20.341], [7.938, 7.642, 24.822], [4.254, 9.204, 18.757], [9.617, 9.572, 19.048], [1.316, 7.646, 23.363], [3.576, 6.39, 18.851], [2.688, 0.643, 24.832], [0.065, 7.749, 19.47], [1.588, 7.549, 21.143], [3.984, 5.893, 24.459], [9.471, 0.752, 21.062], [6.568, 4.144, 23.356], [1.717, 2.407, 19.165], [10.379, 7.646, 24.886], [5.135, 4.144, 24.883], [2.69, 7.646, 24.834], [3.192, 1.98, 15.481], [1.867, 4.122, 21.27], [9.227, 9.393, 24.454], [2.724, 5.897, 22.877], [0.197, 2.395, 23.065], [5.443, 9.395, 23.066], [1.609, 0.709, 21.185], [9.229, 2.394, 24.454], [3.074, 9.32, 20.814], [0.303, 0.747, 19.396], [5.13, 0.644, 24.885], [2.852, 2.352, 20.82], [7.937, 0.646, 24.819], [10.377, 0.644, 24.883], [9.744, 4.698, 18.641], [9.233, 6.53, 18.639], [7.94, 4.146, 24.832], [6.605, 8.935, 19.809], [6.56, 0.645, 23.353], [7.971, 2.402, 22.87], [8.368, 9.556, 20.724], [0.2, 5.896, 23.07], [10.382, 4.142, 24.885], [6.874, 0.749, 20.892], [1.314, 0.645, 23.361], [9.229, 5.892, 24.456], [1.486, 0.504, 17.505], [3.82, 7.358, 16.247], [6.563, 7.645, 23.353], [4.233, 7.592, 20.957], [2.677, 5.903, 20.696], [1.69, 9.352, 19.394], [9.368, 7.91, 21.009], [2.722, 2.391, 22.879], [5.405, 7.373, 19.249], [5.444, 2.395, 23.065], [5.606, 0.416, 19.257], [1.168, 5.733, 19.17], [4.141, 0.605, 20.706], [7.121, 5.905, 14.267], [7.598, 2.112, 15.661], [1.373, 7.807, 17.364], [8.27, 4.078, 17.181], [1.396, 4.465, 14.551], [3.148, 0.614, 13.367], [5.824, 4.003, 20.003], [6.776, 0.226, 15.672], [6.867, 5.704, 12.754], [8.121, 3.553, 15.782], [0.399, 5.064, 16.772], [0.505, 3.993, 15.609], [6.71, 0.197, 17.492], [2.583, 2.262, 17.351], [3.654, 0.709, 14.789], [9.432, 2.11, 18.927], [8.267, 6.705, 14.665], [8.169, 9.937, 14.7], [3.006, 4.085, 17.322], [5.717, 6.478, 14.851], [9.488, 3.735, 15.029], [3.246, 9.988, 15.595], [5.224, 0.826, 14.77], [6.054, 7.158, 17.306], [5.34, 7.515, 16.013], [0.789, 2.694, 16.375], [6.353, 2.775, 19.218]]}, "structure_after_r2SCAN": {"cell_angstrom": [10.5, 10.5, 30.0], "elements": "O O O O O O O O Si O Si O O O Si O Si O O Si O Si O O Si Si Si O O O Si O O O Si O Si O O O Si O O O O O O O O Si Si Si Si O Si O O O O Si O O Si O Si O Si O O O Si Si Hf O O Hf Hf O O O O Hf O O O O O Hf O Hf O O O O Hf O O Hf O Hf O Hf O O O O O O Hf O O O O Hf Hf Hf O Hf O O Hf O O O Hf O Hf O O O Hf Hf O O Hf O Hf O O O Hf O Hf O O P O O O O O P Ta O P O P O Ta P O O O O O O O O O P O O", "tags": "0010101011011011001010000001111001010101011010001010001011110011101010112121222212122121111211212112121222112222121121221121221221221121111212111111111111111111111111111111", "positions_angstrom": [[5.346, 7.885, 5.433], [6.791, 5.822, 5.834], [6.72, 10.486, 10.392], [0.037, 2.566, 6.649], [6.895, 4.361, 14.656], [3.437, 4.273, 8.068], [7.479, 5.215, 9.99], [1.665, 0.792, 5.681], [3.46, 9.165, 10.959], [6.383, 2.306, 9.46], [1.586, 2.216, 6.443], [5.183, 4.435, 10.896], [0.23, 10.274, 10.964], [2.336, 8.826, 7.179], [7.397, 1.063, 9.383], [1.569, 3.32, 9.667], [7.77, 0.373, 6.282], [4.191, 5.452, 5.809], [7.062, 3.231, 11.717], [1.474, 7.513, 7.656], [5.004, 1.782, 11.97], [8.383, 5.905, 6.103], [7.542, 0.557, 7.877], [5.347, 9.317, 7.629], [9.937, 8.491, 5.893], [5.214, 8.133, 8.744], [2.143, 9.734, 5.818], [1.147, 5.129, 11.386], [4.887, 9.082, 11.804], [3.827, 8.38, 9.582], [9.781, 1.109, 11.238], [5.153, 6.782, 7.829], [8.458, 3.424, 7.968], [2.454, 2.747, 12.025], [2.932, 2.97, 8.883], [3.111, 0.214, 10.656], [5.375, 6.476, 6.232], [7.511, 8.853, 12.281], [8.534, 5.994, 7.728], [2.134, 8.568, 11.723], [9.028, 3.075, 6.47], [8.86, 0.649, 12.511], [9.957, 5.113, 9.558], [8.937, 9.77, 5.983], [10.358, 7.46, 11.004], [9.098, 7.178, 5.356], [3.725, 9.862, 5.377], [1.899, 6.135, 6.876], [8.893, 1.335, 9.924], [8.52, 4.809, 8.839], [6.386, 9.107, 11.124], [2.922, 4.879, 6.637], [5.168, 9.394, 6.001], [10.449, 7.977, 7.348], [8.694, 9.645, 13.088], [0.84, 8.941, 5.114], [6.374, 8.033, 9.887], [10.47, 2.533, 11.59], [10.145, 8.92, 13.066], [1.249, 3.496, 11.234], [6.382, 10.398, 5.568], [2.355, 1.893, 7.829], [0.511, 8.804, 11.656], [3.967, 2.418, 9.989], [5.577, 2.792, 10.812], [8.192, 1.866, 5.774], [3.444, 1.525, 11.578], [2.261, 3.598, 5.845], [1.48, 6.928, 9.19], [8.988, 4.465, 5.619], [0.497, 6.146, 10.252], [6.722, 4.743, 11.32], [3.799, 2.328, 24.038], [6.476, 3.828, 20.86], [2.51, 4.082, 24.408], [2.382, 9.268, 17.065], [1.134, 4.08, 22.938], [0.011, 9.331, 22.641], [7.791, 5.824, 22.447], [7.786, 9.325, 22.446], [3.86, 1.405, 17.864], [3.796, 9.328, 24.038], [5.644, 8.872, 15.246], [5.264, 5.829, 22.64], [4.95, 7.578, 24.459], [5.849, 5.326, 19.028], [2.538, 9.329, 22.455], [2.1, 5.937, 16.928], [9.055, 4.088, 20.092], [8.114, 2.363, 20.223], [4.113, 3.798, 19.939], [7.756, 7.577, 24.399], [4.043, 9.156, 18.406], [9.413, 9.503, 18.631], [1.133, 7.581, 22.94], [3.361, 6.359, 18.444], [2.505, 0.579, 24.409], [-0.142, 7.681, 19.054], [1.39, 7.488, 20.728], [3.801, 5.828, 24.036], [9.275, 0.695, 20.643], [6.385, 4.08, 22.933], [1.452, 2.387, 18.764], [10.196, 7.581, 24.463], [4.952, 4.079, 24.46], [2.508, 7.582, 24.411], [3.094, 1.948, 15.173], [1.679, 4.049, 20.857], [9.044, 9.328, 24.03], [2.541, 5.832, 22.454], [0.014, 2.331, 22.642], [5.26, 9.331, 22.643], [1.399, 0.651, 20.753], [9.046, 2.33, 24.031], [2.868, 9.236, 20.398], [0.088, 0.691, 18.972], [4.947, 0.58, 24.462], [2.645, 2.276, 20.385], [7.754, 0.581, 24.395], [10.194, 0.58, 24.459], [9.576, 4.624, 18.294], [9.024, 6.441, 18.284], [7.757, 4.082, 24.408], [6.384, 8.836, 19.516], [6.377, 0.58, 22.93], [7.788, 2.338, 22.447], [8.178, 9.491, 20.308], [0.017, 5.832, 22.646], [10.199, 4.078, 24.461], [6.679, 0.693, 20.518], [1.131, 0.58, 22.938], [9.046, 5.828, 24.033], [1.306, 0.446, 17.113], [3.621, 7.355, 15.882], [6.38, 7.58, 22.929], [4.02, 7.501, 20.584], [2.47, 5.83, 20.274], [1.482, 9.29, 18.985], [9.19, 7.866, 20.612], [2.539, 2.326, 22.456], [5.202, 7.299, 18.903], [5.262, 2.331, 22.642], [5.371, 0.368, 18.928], [0.973, 5.669, 18.77], [3.938, 0.516, 20.396], [6.99, 5.894, 14.123], [7.449, 2.054, 15.38], [1.155, 7.737, 16.976], [8.106, 4.018, 16.866], [1.198, 4.457, 14.206], [3.085, 0.57, 13.067], [5.622, 3.928, 19.592], [6.67, 0.165, 15.429], [6.88, 5.805, 12.59], [7.942, 3.493, 15.471], [0.196, 4.991, 16.417], [0.305, 3.943, 15.241], [6.546, 0.119, 17.242], [2.373, 2.223, 16.976], [3.575, 0.678, 14.474], [9.212, 2.053, 18.509], [8.095, 6.646, 14.689], [8.154, 9.873, 14.635], [2.8, 4.042, 16.967], [5.53, 6.435, 14.561], [9.29, 3.692, 14.684], [3.141, 9.97, 15.296], [5.135, 0.793, 14.525], [5.84, 7.136, 16.979], [5.148, 7.501, 15.68], [0.611, 2.631, 15.973], [6.155, 2.705, 18.81]]}, "run_times": ["melt and quench of 2 cells with the learned potential PET-MAD, 64 runs (172 atoms): 2,113 to 5,304 s each on 4 vCPUs (AMD EPYC, Intel Xeon).", "r²SCAN relaxation, 128 runs (172 atoms): 117 to 1,075 s each on 16 vCPUs (AMD EPYC, Intel Xeon).", "HSE06 single point, 4 runs (172 atoms): 440 to 732 s each on 16 vCPUs (AMD EPYC, Intel Xeon)."]}